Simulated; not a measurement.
{"formula": "GaSb3(PO4)6", "space_group": "R3", "property": "Pockels effect", "method": {"name": "r²SCAN perturbation theory for χ⁽²⁾, the Raman tensors, the Born charges and the vibrations at Γ, in a clamped cell at 0 K and at low optical frequency", "program": "The DFT code, with our own scripts for combining those by Veithen, Gonze and Ghosez's formula", "known_error": "In our tests on ten bulk crystals with gaps over 1.5 eV in r²SCAN, a main entry was typically 16% from the measured one and 0.6 to 1.3 times it, but three or four times off against films of AlN and GaN, and other entries were rougher."}, "notes": ["r is in Voigt's notation, with x along a and z along c. Symmetry gives the entries that aren't listed, and all change sign in the inverted crystal.", "Each largest value is over all polarisations of the light and directions of the field. The field's sense, which isn't given, is the one that makes r positive, and its parts' signs follow that.", "A field E changes the refractive index n by −n³rE/2.", "The values leave out spin–orbit coupling.", "The remaining notes are on the crystal's structure and ground state.", "The gap in r²SCAN is typically 20 to 30% too narrow, by our tests."], "values": {"largest_r_pm_per_V": 0.2, "largest_n3r_pm_per_V": 0.93, "largest_n3r_over_the_permittivity_along_the_field_pm_per_V": 0.14, "of_the_largest_r": {"light_polarised": "at θ = 62° from z and φ = 26° from x", "field": "at θ = 89° from z and φ = 12° from x", "electrons_part_pm_per_V": 0.0, "ions_part_pm_per_V": 0.2, "clamped_permittivity_along_the_field": 6.43, "vibrations_that_give_most": [{"frequency_cm-1": 215, "part_pm_per_V": 0.09, "kinetic_energy": "83% on O"}]}, "r_pm_per_V": {"r33": -0.15, "r22": 0.13, "r51": -0.1, "r11": -0.07, "r13": 0.04, "r41": -0.03}, "electrons_parts_pm_per_V": {"r33": 0.06, "r22": 0.01, "r51": 0.03, "r11": -0.03, "r13": 0.03, "r41": 0.0}, "ions_parts_pm_per_V": {"r33": -0.21, "r22": 0.12, "r51": -0.13, "r11": -0.03, "r13": 0.01, "r41": -0.03}, "refractive_indices_for_light_polarised": {"across c": 1.671, "along c": 1.665}}, "structure": {"cell": {"a": 8.265, "c": 22.303}, "sites": [["Ga", "3a", 0, 0, 0.0005], ["Sb", "3a", 0, 0, 0.21], ["Sb", "3a", 0, 0, 0.5082], ["Sb", "3a", 0, 0, 0.7161], ["P", "9b", 0.0043, 0.7096, 0.6086], ["P", "9b", 0.0499, 0.3808, 0.7745], ["O", "9b", 0.007, 0.1975, 0.0504], ["O", "9b", 0.0347, 0.8322, 0.9491], ["O", "9b", 0.0833, 0.8608, 0.5587], ["O", "9b", 0.0885, 0.8651, 0.2596], ["O", "9b", 0.1468, 0.6846, 0.334], ["O", "9b", 0.1658, 0.467, 0.4371], ["O", "9b", 0.1926, 0.4424, 0.8269], ["O", "9b", 0.1952, 0.4452, 0.1244]], "relaxed_in": "r²SCAN", "starting_structure": "a guess, made by putting other elements into another crystal's structure, and relaxing or resizing it with learned potentials"}, "ground_state": {"method": "r²SCAN", "program": "dft", "energy_above_hull_meV_per_atom": 0, "magnetic_order": "none"}, "notes_on_the_results": {"notes": ["The electrons' response keeps r²SCAN's own gap, which is about 3.8 eV on its k-mesh, though a mesh can miss the band edges. The cell is clamped, as above its acoustic resonances, so the part that a piezoelectric strain adds is left out.", "The product n³r is largest for about the same light and field as r.", "The ratio of n³r to the clamped permittivity along the field is largest for about the same light and field as r."]}, "run_times": {"this_property": ["r²SCAN DFPT Raman tensors and χ⁽²⁾ with their ground state (34 atoms, 2×2×2 k-mesh, 3×3×3 k-mesh for the density and further k-points of its own for the field's response): 92 s on 16 vCPUs (AMD EPYC).", "r²SCAN DFPT Γ-point phonons, permittivity and Born charges with their ground state (34 atoms, 25 k-points, further k-points of its own for the field's response): 3.7 min on 16 vCPUs (Intel Xeon).", "Together these used 83 vCPU-minutes."]}}